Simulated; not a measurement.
{"formula": "Li2ScIO6", "space_group": "R3", "property": "point defect", "of": {"defect": "Cr on Sc's site"}, "method": {"name": "DD-RSH-CAM supercell at one k-point, with the atoms held where r²SCAN left them after a search in PBEsol, and corrected for its size", "program": "VASP 6.6.1, with our DFT code for the band gap and the permittivities, and pydefect 0.10.1 for the correction", "known_error": "Only four levels of V to Ni in semiconductors were checked, which were 0.5 eV from measured ones on average and up to 1.2."}, "notes": ["Charges from +3 to −3 were calculated, in a supercell of 80 atoms whose images lie 10.2 Å apart. There, at one mean-value k-point, away from Γ, VASP relaxed 45 defect structures with PBEsol, and then, with r²SCAN, the best at each charge that the defect held. A relaxation stops, often at its first step in the second functional, once it is predicted to gain under 4 meV more in the first or 8 meV in the second, and that gain is counted. One that runs out of steps may have up to 50 meV left. The size correction (after Kumagai and Oba) uses a static permittivity of 13.2 to 19.9 by axis.", "Only the nearest neighbours are listed, so longer bonds may be left out.", "The remaining notes are on the crystal's structure and ground state.", "The gap in r²SCAN is typically 20 to 30% too narrow, by our tests."], "caution": "Some of these results are doubtful; see the notes after them.", "structure": {"cell": {"a": 5.124, "c": 13.735}, "sites": [["Li", "3a", 0, 0, 0], ["Li", "3a", 0, 0, 0.4889], ["Sc", "3a", 0, 0, 0.2123], ["I", "3a", 0, 0, 0.706], ["O", "9b", 0.0116, 0.3794, 0.4465], ["O", "9b", 0.0502, 0.6836, 0.2892]], "relaxed_in": "r²SCAN", "starting_structure": "a calculated one from the Alexandria database"}, "values": {"host_band_gap_eV": 6.52, "stable_charges": [3, 2, 1, 0, -3], "transition_levels": [{"charges": "+3/+2", "above_valence_band_eV": 0.06, "below_conduction_band_eV": 6.46}, {"charges": "+2/+1", "above_valence_band_eV": 1.04, "below_conduction_band_eV": 5.48}, {"charges": "+1/0", "above_valence_band_eV": 1.17, "below_conduction_band_eV": 5.35}, {"charges": "0/-3", "above_valence_band_eV": 5.61, "below_conduction_band_eV": 0.91}]}, "ground_state": {"method": "r²SCAN", "program": "our DFT code", "energy_above_hull_meV_per_atom": 0, "magnetic_order": "none"}, "notes_on_the_results": {"notes": ["VASP then ran DD-RSH-CAM on seven of the defect's structures and on the perfect cell, with the atoms held. Those are the states that were stable in r²SCAN or might become so, with any other spin that lay lowest in PBEsol but that neither of the two could hold, and the hybrid hasn't tested any other charge. The valence-band top is the perfect cell's highest level, moved by r²SCAN's step from its k-point to the true top, and the gap of 6.5 eV is DD-RSH-CAM's by our DFT code. These values leave out spin–orbit coupling, which hardly changes the ground state's gap. DD-RSH-CAM's share of exact exchange falls from 100% at short range to 26% at long range, which is the inverse of the crystal's electronic permittivity, and is half way between at 0.3 Å.", "As the Fermi level rises through the gap, the defect's charge goes from +3 to +2, then +1, then 0, then −3. (+3/+2) lies 0.06 eV above the valence-band top and 6.46 eV below the conduction-band bottom. (+2/+1) lies 1.04 eV above the valence-band top and 5.48 eV below the conduction-band bottom. (+1/0) lies 1.17 eV above the valence-band top and 5.35 eV below the conduction-band bottom. (0/−3) lies 5.61 eV above the valence-band top and 0.91 eV below the conduction-band bottom. It takes more than one electron at once (negative U), and there the charge −1 lies 0.12 eV higher and −2 lies 0.44 eV higher.", "Counting from the valence-band top, the study from r²SCAN's energies, in HSE06's gap of 4.7 eV, has (+3/+1) at 1.18 eV; (+1/0) at 1.71 eV; (0/−1) at 4.07 eV; (−1/−3) at 4.12 eV. That puts (+3/+1) 3.49 eV, (+1/0) 2.95 eV, (0/−1) 0.60 eV and (−1/−3) 0.55 eV below HSE06's conduction-band bottom.", "At a charge of +3, it has 6 O at 1.66 to 2.12 Å, where Sc had 6 O at 2.06 to 2.15 Å. At a charge of +2, with one unpaired electron and 64% of the atoms' spin on one Cr, it has 6 O at 1.78 to 2.06 Å, where Sc had 6 O at 2.06 to 2.15 Å. At a charge of +1, with two unpaired electrons and 90% of the atoms' spin on one Cr, it has 6 O at 1.89 to 2.05 Å, where Sc had 6 O at 2.06 to 2.15 Å. At a charge of 0, with three unpaired electrons and 98% of the atoms' spin on one Cr, it has 6 O at 1.98 to 2.08 Å, where Sc had 6 O at 2.06 to 2.15 Å. At a charge of −3, with four unpaired electrons and 74% of the atoms' spin on one Cr, it has 6 O at 1.87 to 2.12 Å, where Sc had 6 O at 2.06 to 2.15 Å.", "At a charge of +2, DD-RSH-CAM leaves a force of 4.3 eV/Å, net of any in the perfect cell, on an atom, so that state might gain up to some tenths of an eV by relaxing.", "At a charge of −3 at least one starting structure didn't settle, or rearranged the whole cell, and is left out. Where Cr has a partly filled d or f shell, its levels are less sure, since its structures and spins come from semilocal functionals, and a hybrid too can misplace such a shell. That near the valence-band top, and at so high a charge, (+3/+2) may not lie in the gap at all, given the error of the correction for the cell's size.", "In r²SCAN another spin lay about as low at a charge of −1. The hybrid may not have been run with that spin, so such a charge may be more stable than it seems here.", "The charge +1 is stable by only 0.06 eV, which is within this method's error, so it may not be stable at all. In the study in r²SCAN, the last electron at a charge of −3 is bound hardly more deeply, if at all, than one that traps itself in the perfect crystal, which gains 0.88 eV with its self-interaction avoided. So it may belong or pass to the host, and that charge may not be stable. In our tests on nine oxides of Zn, Cd or main-group metals, DD-RSH-CAM's gap was always wider than the measured one, by 0.7 eV on average. So this gap may be too wide, and levels may lie nearer one edge or both than is given."]}, "run_times": {"this_property": ["Our DFT code, r²SCAN DFPT permittivity and Born charges with their ground state (10 atoms, 98 k-points, further k-points of its own for the field's response): 5 s on 16 vCPUs (AMD EPYC).", "Our DFT code, RPA@r²SCAN dielectric matrix at one q-point with its ground state (10 atoms, 9 k-points, 934 empty bands, 150 eV screening cutoff): 12 s on 16 vCPUs (Intel Xeon).", "Our DFT code, DD-RSH-CAM single point (10 atoms, 4×4×4 k-mesh): 22 s on 16 vCPUs (Intel Xeon).", "Our DFT code, DD-RSH-CAM's screened stand-in single point with band energies (10 atoms, 4×4×4 k-mesh, bands at 1 k-point): 14 s on 16 vCPUs (AMD EPYC).", "Our DFT code, r²SCAN single point (10 atoms, 98 k-points): 10 s on 4 vCPUs (Intel Xeon).", "Our DFT code, HSE06 single point with band energies (10 atoms, 4×4×4 k-mesh, bands at 1 k-point): 15 s on 16 vCPUs (Intel Xeon).", "Our DFT code, r²SCAN single point with band energies (10 atoms, 6×6×6 k-mesh, bands at 4 k-points): 16 s on 4 vCPUs (Intel Xeon).", "Our DFT code, r²SCAN DFPT Γ-point phonons, permittivity and Born charges with their ground state (10 atoms, 98 k-points, further k-points of its own for the field's response): 22 s on 16 vCPUs (Intel Xeon).", "pydefect, finite-size charge corrections, 51 runs: 1 to 3 s each on 4 vCPUs, summing to 1.8 min.", "Its runs, timed or not, include those on the perfect crystal, and the semilocal search for the defect's structures."]}}